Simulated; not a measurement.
{"formula": "CoAuO2", "space_group": "R-3m", "property": "lattice thermal conductivity", "of": {"temperature_K": 600}, "method": {"name": "the phonons' Boltzmann equation with three-phonon, four-phonon and isotope scattering, and wave-like tunnelling between branches, on forces from r²SCAN+U", "program": "The DFT code, phono3py 4.13 and FourPhonon 1.3, with our own scripts for the force constants", "known_error": "In our test of r²SCAN near 300 K on 44 crystals that are bonded in three dimensions, it lay typically 13% above single crystals' measured values and 50% above polycrystals', and one in ten was off by a factor of 2."}, "notes": ["The conductivity is a mean over directions, for the perfect lattice as it is at 0 K, whether or not that survives to this temperature.", "The force constants were fitted to the forces in 108 randomly displaced supercells, with Born charges found by perturbation theory with r²SCAN+U.", "The strongest bonds set the cubic forces' share, which says little of a loosely held atom.", "The carriers' medians are weighted by the heat that each mode carries, and that of the free path needn't be the product of the other two. These medians follow whichever modes still carry the heat, so more scattering can raise them.", "Branches are counted from the lowest at each wavevector.", "The phonons' mesh has 3,969 wavevectors, and a listed mode's share of the heat is that of all its equivalent wavevectors together. The modes nearest Γ also stand for the longer waves that the mesh misses, so their shares, and those of the lowest frequencies, depend on the mesh.", "The grains' walls are taken to scatter every phonon. The values by axis within one grain include tunnelling.", "The crystal is taken as perfectly ordered, and any mixing of its elements on one kind of site, as in a solid solution, would usually lower the conductivity, and greatly if their masses differ widely.", "Wavevectors q are in the reciprocal axes of the conventional cell.", "The values leave out spin–orbit coupling.", "The remaining notes are on the crystal's structure and ground state.", "In a compound of low-spin Fe, Co or Ni without moments, the gap in r²SCAN+U can be too wide as well as too narrow.", "With spin–orbit coupling a gap in r²SCAN+U is usually too narrow, so it needn't be nearer the real one than the gap without."], "structure": {"cell": {"a": 2.891, "c": 18.217}, "sites": [["Co", "3a", 0, 0, 0], ["Au", "3b", 0, 0, 0.5], ["O", "6c", 0, 0, 0.3855]], "relaxed_in": "r²SCAN+U (U = 2.3 eV on Co)", "starting_structure": "a calculated one from the Materials Project"}, "values": {"conductivity_W_per_m_K": 31, "conductivity_by_axis_W_per_m_K": {"a": 36, "b": 36, "c": 19}, "isotopically_pure_conductivity_W_per_m_K": 31, "conductivity_in_100_nm_grains_W_per_m_K": 21, "conductivity_by_axis_within_one_100_nm_grain_W_per_m_K": {"a": 26, "b": 26, "c": 9.8}, "frequency_below_which_heat_is_carried_in_100_nm_grains_cm-1": {"50%": 191, "90%": 339}, "percent_of_heat_by_the_lowest_three_branches_in_100_nm_grains": 29, "lattice_thermal_diffusivity_mm2_per_s": 8.8, "isochoric_heat_capacity_MJ_per_m3_K": 3.46, "heat_carriers": {"median_free_path_nm": 37, "median_speed_km_per_s": 4.0, "median_lifetime_ps": 8.2, "percent_of_heat_capacity_that_carries_half_the_heat": 4.4}, "frequency_below_which_heat_is_carried_cm-1": {"50%": 158, "90%": 317}, "percent_of_heat_by_frequency_cm-1": {"0 to 50": 16, "50 to 100": 17, "100 to 150": 16, "150 to 200": 14, "200 to 250": 13, "250 to 300": 11, "300 to 350": 8, "350 to 400": 3, "over 400": 3}, "percent_of_heat_by_branch": {"1": 12, "2": 12, "3": 14, "4": 28, "5": 20, "6": 12, "7 to 12": 2}, "modes_that_carry_the_most_heat": [{"branch": 1, "at": "q = (1/21, 0, 0)", "equivalent_wavevectors": 6, "frequency_cm-1": 12, "speed_km_per_s": 2.0, "lifetime_ps": 540, "percent_of_heat": 1.9}, {"branch": 2, "at": "q = (0, 0, 1/3)", "equivalent_wavevectors": 2, "frequency_cm-1": 13, "speed_km_per_s": 2.1, "lifetime_ps": 930, "percent_of_heat": 1.3}, {"branch": 1, "at": "q = (0, 0, 1/3)", "equivalent_wavevectors": 2, "frequency_cm-1": 13, "speed_km_per_s": 2.1, "lifetime_ps": 930, "percent_of_heat": 1.3}, {"branch": 3, "at": "q = (1/21, 0, 1/3)", "equivalent_wavevectors": 6, "frequency_cm-1": 47, "speed_km_per_s": 5.6, "lifetime_ps": 41, "percent_of_heat": 1.0}, {"branch": 3, "at": "q = (0, 1/21, 1/3)", "equivalent_wavevectors": 6, "frequency_cm-1": 47, "speed_km_per_s": 5.5, "lifetime_ps": 33, "percent_of_heat": 0.8}, {"branch": 1, "at": "q = (1/21, 1/21, 0)", "equivalent_wavevectors": 6, "frequency_cm-1": 22, "speed_km_per_s": 2.2, "lifetime_ps": 250, "percent_of_heat": 0.8}, {"branch": 3, "at": "q = (0, 0, 1/3)", "equivalent_wavevectors": 2, "frequency_cm-1": 41, "speed_km_per_s": 6.7, "lifetime_ps": 52, "percent_of_heat": 0.7}, {"branch": 3, "at": "q = (1/21, 0, 0)", "equivalent_wavevectors": 6, "frequency_cm-1": 34, "speed_km_per_s": 4.9, "lifetime_ps": 34, "percent_of_heat": 0.7}], "heat_capacity_weighted_anharmonic_linewidth_percent_of_frequency": 1.1, "cubic_forces_at_classical_thermal_displacements_percent_of_harmonic": 18, "four_phonon_percent_of_heat_carrying_phonons_scattering": 13, "tunnelling_percent_of_conductivity": 0}, "ground_state": {"method": "r²SCAN+U", "program": "dft", "energy_above_hull_meV_per_atom": 0, "magnetic_order": "none"}, "notes_on_the_results": {"notes": ["The conductivity would be 29% higher without four-phonon scattering, and 6% lower in the relaxation-time approximation. The rise without four-phonon scattering is more than those collisions' share suggests, partly since it rests on modes with little other scattering, which are sampled coarsely.", "Our own correction for the longest sound waves, which phono3py's mesh samples poorly, gives 4% of the conductivity.", "By the fitted force constants, the lowest optical mode at Γ is 115 cm⁻¹, moving the atoms mostly perpendicular to c, with 50% of its kinetic energy on Co, 31% on Au and 19% on O; and the lowest mode of the waves that double the cell, at q = (0, 0, 3/2), is 63 cm⁻¹, moving the atoms mostly perpendicular to c, with 68% of its kinetic energy on Co and 32% on O. A mode can be low because its atoms are heavy, so these shares needn't show which atom is held most loosely.", "A separate calculation of its harmonic spectrum, by frozen waves, found no imaginary mode at its own wavevectors."]}, "run_times": {"this_property": ["Drawing of randomly displaced supercells: 1 s on 4 vCPUs (AMD EPYC).", "r²SCAN+U single point, 108 runs: from 15 s (16 atoms, 3×3×3 k-mesh) to 51 s (32 atoms, 24 k-points) on 4 vCPUs (AMD EPYC), summing to 55 min.", "r²SCAN+U single point, 4 runs (32 atoms): from 26 s (48 k-points) to 31 s (60 k-points) on 16 vCPUs (AMD EPYC), summing to 1.9 min.", "r²SCAN+U DFPT permittivity and Born charges with their ground state (4 atoms, 432 k-points, 1,176-point k-mesh for the field's response in a reduced basis, 3,200-point k-mesh for the sum of the electric susceptibility): 3.5 min on 4 vCPUs (AMD EPYC).", "phono3py and FourPhonon, phonon Boltzmann transport with three-phonon scattering and randomly sampled four-phonon processes, after a fit of force constants to given forces (4 atoms, 3,969 three-phonon q-points): 4.0 min on 16 vCPUs (AMD EPYC).", "Together these used 5.4 vCPU-hours."]}}